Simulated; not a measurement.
{"formula": "VFeRuAl", "space_group": "F-43m", "property": "band gap", "method": {"name": "HSE06, without phonons or spin–orbit coupling, but for the values that name the coupling", "program": "dft", "known_error": "In our tests on eight compounds of Cr, Fe, Co or Ni without moments, HSE06's gap was always wider than the measured one, by 0.5 to 2.3 eV, about as much as it lay above plain r²SCAN's."}, "notes": ["In our tests on eight semiconductors of Ru or Ir, HSE06's gaps were 0.3 eV wider than measured on average, and r²SCAN's were the nearer in six.", "The change that spin–orbit coupling makes to the gap is from HSE06 made self-consistent with it.", "The remaining notes are on the crystal's structure and ground state.", "r²SCAN puts the magnetic metals Cr, Fe and Co too low in energy beside many of their compounds, so one that has been made can seem unstable, most of all where that element is among its competing phases."], "caution": "The crystal's structure or ground state is in some doubt; see the notes after the results.", "values": {"band_gap_eV": 0.76, "gap_type": "indirect", "valence_top_at": "Γ", "conduction_bottom_at": "X", "least_direct_gap_eV": 1.04, "least_direct_gap_at": "X", "band_gap_with_spin_orbit_eV": 0.71, "least_direct_gap_with_spin_orbit_eV": 1.0}, "structure": {"cell": {"a": 5.827}, "sites": [["V", "4a", 0, 0, 0], ["Fe", "4c", 0.25, 0.25, 0.25], ["Ru", "4d", 0.75, 0.75, 0.75], ["Al", "4b", 0.5, 0.5, 0.5]], "relaxed_in": "r²SCAN", "starting_structure": "a calculated one from the Open Quantum Materials Database"}, "ground_state": {"method": "r²SCAN", "program": "dft", "energy_above_hull_meV_per_atom": 30, "band_gap_eV": 0.0, "magnetic_order": "none"}, "notes_on_the_results": {"notes": ["The structure was relaxed as a metal's, since r²SCAN leaves it no gap.", "The remaining notes are on the crystal's structure and ground state.", "The ground state's bands, in r²SCAN, touch or overlap only slightly, and that functional can close a real gap."]}, "run_times": {"this_property": ["HSE06 single point with band energies (4 atoms, 7×7×7 k-mesh, bands at 2 k-points): 14 s on 16 vCPUs (AMD EPYC).", "r²SCAN+SOC single point with band energies (4 atoms, 8×8×8 k-mesh, with a search for the band edges over many further k-points): 11 s on 4 vCPUs (AMD EPYC).", "HSE06+SOC single point with band energies, 2 runs (4 atoms, 7×7×7 k-mesh): 1.8 min (bands at 3 k-points) and 1.8 min (bands at 1 k-point) on 16 vCPUs (AMD EPYC).", "Together these used 62 vCPU-minutes."]}}